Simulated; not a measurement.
{"formula": "Ag2GaS3", "space_group": "Cc", "property": "electric field gradients and quadrupole couplings", "method": {"name": "r²SCAN", "program": "dft", "known_error": "In our tests on 74 crystals, 83 quadrupole couplings of various elements lay typically 10% from the measured ones, and within 25% four times in five, though small ones can be far off."}, "notes": ["The gradients are for atoms at rest. Vzz is the tensor's principal value of largest size. A coupling is the size of eQVzz/h, for the isotope's tabulated quadrupole moment Q (Stone, IAEA, INDC(NDS)-0833, 2021). A site's number counts its element's sites in the structure's order."], "caution": "Some of these results are doubtful; see the notes after them.", "values": {"sites": {"Ag1": {"Vzz_1e21_V_per_m2": -2.52, "asymmetry": 0.87}, "Ag2": {"Vzz_1e21_V_per_m2": 1.58, "asymmetry": 0.95}, "Ga": {"Vzz_1e21_V_per_m2": -2.55, "asymmetry": 0.72, "Vzz_axis": "at 30° to its shortest bond (to S)", "isotope": "69Ga", "quadrupole_coupling_size_MHz": 10.5, "highest_NQR_line_MHz": 5.71}, "S1": {"Vzz_1e21_V_per_m2": -5.28, "asymmetry": 0.47, "isotope": "33S", "quadrupole_coupling_size_MHz": 8.85, "highest_NQR_line_MHz": 4.58}, "S2": {"Vzz_1e21_V_per_m2": 4.48, "asymmetry": 0.51, "isotope": "33S", "quadrupole_coupling_size_MHz": 7.51, "highest_NQR_line_MHz": 3.91}, "S3": {"Vzz_1e21_V_per_m2": -6.97, "asymmetry": 0.83, "isotope": "33S", "quadrupole_coupling_size_MHz": 11.7, "highest_NQR_line_MHz": 6.48}}}, "structure": {"cell": {"a": 6.794, "b": 12.171, "c": 6.678, "beta": 107.46}, "sites": [["Ag", "4a", 0, 0.0896, 0], ["Ag", "4a", 0.0071, 0.2523, 0.5009], ["Ga", "4a", 0.0191, 0.4218, 0.0123], ["S", "4a", 0.368, 0.4181, 0.1146], ["S", "4a", 0.3917, 0.2331, 0.6141], ["S", "4a", 0.3963, 0.0725, 0.149]], "relaxed_in": "r²SCAN", "starting_structure": "a calculated one from the Open Quantum Materials Database"}, "ground_state": {"method": "r²SCAN", "program": "dft", "energy_above_hull_meV_per_atom": 76, "magnetic_order": "none"}, "notes_on_the_results": {"notes": ["By Löwdin's projections, Ga's p orbital along the axis of Vzz holds 0.57 electrons, and the two across it 0.56 each on average. These counts move charge from anions to cations, so they compare only between sites with like neighbours, and to about 0.03 electron. In our tests an imbalance of under 0.2 electron followed the gradient poorly.", "At Ag1, Ag2, S1, S2 and S3, a coarser mesh of k-points may change the gradient by up to a quarter, or by 0.04 × 10²¹ V/m² where it is small.", "Where the asymmetry is near 1, Vzz's sign and axis say little."]}, "run_times": {"this_property": ["r²SCAN single point with electric field gradients, 2 runs (12 atoms): 22 s (320 k-points) and 32 s (768 k-points) on 16 vCPUs (AMD EPYC).", "r²SCAN single point (12 atoms, 320 k-points): 33 s on 16 vCPUs (AMD EPYC).", "Together these used 23 vCPU-minutes."]}}